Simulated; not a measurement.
{"formula": "FeCo2", "space_group": "P4/mmm", "property": "relaxed structure and formation energy", "method": {"name": "r²SCAN", "program": "dft", "known_error": "On magnetic metals in our tests, it missed measured formation enthalpies by 0.08 eV per atom and volumes by 2% on average. Its competing phases and elements may have used one too. Put on one zero, their energies agreed within 0.13 meV per atom in nine of ten, but about one magnetic run in fifty ended in another state."}, "notes": ["A learned potential took the relaxation's first steps, and DFT finished it. No distortion of lower symmetry was looked for, except any that an order of spins or orbitals brings, so the crystal may be unstable against one.", "The hull is built from a list of measured and predicted phases of these elements, in the same method. Most of those were relaxed by a learned potential and then loosely by DFT, which in a few left the potential's cell as it was.", "In our tests the cohesive energies of 22 transition metals missed by 0.4 eV per atom on average, and a compound carries its elements' errors in proportion.", "The states at the Fermi level are averaged over about 0.1 eV.", "A label such as Co1 counts that element's sites, in the structure's order.", "The formation energy is relative to ferromagnetic bcc Fe and ferromagnetic fcc Co (lower in r²SCAN than its usual form).", "Our list of phases has no other structure of this formula, so none was compared.", "r²SCAN puts the magnetic metals Cr, Fe and Co too low in energy beside many of their compounds, so one that has been made can seem unstable, most of all where that element is among its competing phases. In our tests, the formation energies of CoSb, Co₂P, Zr₂Co, HfCo₂, FeGe, FeSi and Cr₃Si lay about 0.1 to 0.2 eV per atom above measured ones, but those of Pt's alloys with Cr or Fe (CrPt₃, FePt, FePt₃ and Fe₃Pt) lay about as far below.", "r²SCAN can give a metal moments that are too large, or that the real one lacks, and can choose the wrong order."], "structure": {"cell": {"a": 2.822, "c": 8.485}, "sites": [["Fe", "2g", 0, 0, 0.332], ["Co", "1a", 0, 0, 0], ["Co", "1d", 0.5, 0.5, 0.5], ["Co", "2h", 0.5, 0.5, 0.1662]], "relaxed_in": "r²SCAN", "before_relaxation": {"source": "a calculated one from the Alexandria database", "space_group": "P4/mmm", "cell": {"a": 2.845, "c": 8.421}, "sites": [["Fe", "2g", 0, 0, 0.3313], ["Co", "1a", 0, 0, 0], ["Co", "1d", 0.5, 0.5, 0.5], ["Co", "2h", 0.5, 0.5, 0.1678]]}}, "values": {"formation_energy_eV_per_atom": -0.135, "energy_above_hull_meV_per_atom": 11, "cohesive_energy_eV_per_atom": 4.84, "band_gap_eV": 0.0, "states_at_fermi_level_per_eV_per_atom": 0.72, "unenhanced_sommerfeld_coefficient_mJ_per_K2_per_mol_of_atoms": 1.69, "density_g_per_cm3": 8.54, "volume_Å3_per_atom": 11.26, "magnetic_order": "ferromagnetic", "kind_of_order_is_decided_in_this_method": true, "net_moment_μB_per_formula_unit": 6.63, "dimensions_of_bonding": 3, "is_polar": false, "nearest_neighbours_Å": {"Co–Co": 2.44, "Fe–Co": 2.44}, "neighbours": {"Fe": "9 Co (4 at 2.44, 4 at 2.45 and 1 at 2.82 Å) and 5 Fe (4 at 2.82 and 1 at 2.85 Å)", "Co1": "12 Co (8 at 2.44 and 4 at 2.82 Å) and 2 Fe at 2.82 Å", "Co2": "8 Fe at 2.45 Å and 6 Co (4 at 2.82 and 2 at 2.83 Å)", "Co3": "4 Fe at 2.44 Å and 10 Co (4 at 2.44, 5 at 2.82 and 1 at 2.83 Å)"}, "lowest_mixture_of_other_formulas": [{"formula": "Fe3Co4", "space_group": "I4/mmm", "share_of_atoms": 0.778, "formation_energy_eV_per_atom": -0.189, "structure_is_from": "Alexandria"}, {"formula": "Co", "share_of_atoms": 0.222}], "energy_above_that_mixture_meV_per_atom": 11}, "notes_on_the_results": {"notes": ["The relaxed crystal is itself among the listed phases, one from Alexandria."]}, "run_times": {"relaxation_and_ground_state": ["The learned potential PET-OMat, first guess at the structure, which DFT may not use (6 atoms): 8 s on 4 vCPUs (Intel Xeon).", "r²SCAN single point, 20 runs: from 6 s (6 atoms, 600 k-points, light settings) to 43 s (12 atoms, 300 k-points, spin-polarised, light settings) on 4 vCPUs, summing to 7.3 min.", "r²SCAN single point, 3 runs (12 atoms, 400 k-points, spin-polarised, light settings): 9 to 23 s each on 16 vCPUs, summing to 54 s.", "r²SCAN single point (6 atoms, 1,296 k-points, spin-polarised): 3 s on one H100 GPU.", "r²SCAN relaxation, 2 runs (6 atoms, 588 k-points, spin-polarised): 21 s (5 steps) and 64 s (8 steps) on 4 vCPUs.", "r²SCAN relaxation (6 atoms, 1,296 k-points, spin-polarised, 4 steps): 4 s on one H100 GPU.", "r²SCAN relaxation, 2 runs (12 atoms, spin-polarised): 18 s (294 k-points, 7 steps) and 29 s (300 k-points, 13 steps) on 16 vCPUs.", "r²SCAN single point, 6 runs (6 atoms, 600 k-points, spin-polarised, light settings): 2.3 to 4.5 min each on 4 vCPUs, summing to 21 min.", "r²SCAN single point with band energies (6 atoms, 1,296 k-points, bands at 288 k-points, spin-polarised): 13 s on 16 vCPUs (AMD EPYC).", "Together these used 2.5 vCPU-hours and 7 s of an H100."]}}